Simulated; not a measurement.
{"material": "Cmcm ZrSi₂(021) on I4/mmm SrGa₄(101)", "family": "joints between two conductors", "design": {"substrate": "SrGa4", "film": "ZrSi2", "fit": 1}, "method": "One abrupt interface between two stoichiometric slabs in vacuum, at 0 K, with the film strained to the substrate. Indices are on the axes of each space group's standard setting. Each crystal was relaxed beforehand in r²SCAN+rVV10 in VASP. The learned potential PET-MAD ranked its faces and endings, and with D3 chose the arrangement, and but for magnetic metals and some other magnets set the film's thinning and inner displacements and each slab's far face, which DFT holds as they are. r²SCAN+rVV10 in our DFT code (PAW, 480 eV, dipole correction) relaxed up to 6 Å on each side of the interface, and the same atoms of each slab alone, for up to three pairs of endings. The values are those of the pair with the highest work of separation less the cost of its two cuts, which is the potential's less what the bare slabs gain in DFT.", "check_against_measurements": {"summary": "The works were compared with published values for 30 pairs. The 6 pairs of solid elements, whose values rest on estimated surface energies, were 0.27 J/m² off (root mean square), but the 24 of a metal on a carbide, nitride or boride, mostly measured as liquid drops and then raised by 28% (the median by which the solid metals' calculated surface energies exceed their liquids' measured surface tensions), were 1.3 J/m² too high on average, and their differences hardly beat predicting none (1.15 against 1.26 J/m²). The work functions of 41 faces, nearly all of elements, were 0.31 eV off, and 0.11 eV too low on average. Works between other compounds, and the distance, are unchecked. About a fifth of the library was added after this comparison: most of its magnets, ordered alloys and semimetals, every crystal of over 24 atoms, and those with Pr, Nd or a noble gas.", "properties": {"work of separation": {"bar": "missed, with an error in a change of 1.18 J/m², against a bar of 0.45 and 1.44 for predicting no change", "least_change_taken_as_resolved": "1.45 J/m²"}, "contact potential": {"bar": "missed, with an error in a change of 0.41 eV, against a bar of 0.30 and 0.82 for predicting no change", "least_change_taken_as_resolved": "0.45 eV"}}}, "warnings": ["Nothing tests how far the two crystals would react in time, or whether this interface could be grown. Other faces, endings or oxygen contents can give very different values."], "substrate": {"formula": "SrGa4", "space_group": "I4/mmm", "lattice_lengths_A": [4.405, 4.405, 10.643], "face": "(101)", "cells_in_the_ending": 1, "outer_planes_before_relaxing": "Ga, Ga at 0.5 Å, Sr at 1.6 Å, Ga at 2.6 Å", "on_the_relaxed_bare_face": "each element's outermost atom lies at a depth of 0.0 Å for Ga and 1.3 Å for Sr", "bare_work_function_eV": 4.24}, "film": {"formula": "ZrSi2", "space_group": "Cmcm", "lattice_lengths_A": [3.682, 14.811, 3.664], "face": "(021)", "cells_in_the_ending": 1, "outer_planes_before_relaxing": "Si, Si at 0.3 Å, Zr₂ at 1.2 Å, Si at 2.0 Å", "on_the_relaxed_bare_face": "each element's outermost atom lies at a depth of 0.0 Å for Si and 1.1 Å for Zr", "note": "The lattice lengths are the unstrained crystal's, and the bare levels the strained film's.", "bare_work_function_eV": 4.88}, "fit": "5 cells of ZrSi₂(021) on 6 of SrGa₄(101), with [5-12] along [11-1], in 152.2 Å² and 210 atoms; the film is strained by +0.6% and −0.5% in the plane and +0.0% along its normal", "values": {"work_of_separation_J_per_m2": 1.83, "shortest_distance_across_A": 2.35, "contact_potential_eV": 0.65}, "standard_errors": {}, "definitions": {"work_of_separation_J_per_m2": "The energy to part the interface into two relaxed slabs, with the film still strained.", "shortest_distance_across_A": "The shortest distance between an atom of the substrate and one of the film.", "contact_potential_eV": "The film's work function less the substrate's, on the bare faces that join."}, "search": ["the learned potential PET-MAD, with D3's dispersion, relaxed 48 placings of 3 pairs of endings, and has a work of separation of 2.01 J/m² for this one", "SrGa₄ ends, before relaxing and in one cell of its face, in Ga, Ga at 0.5 Å, Sr at 1.6 Å, Ga at 2.6 Å", "ZrSi₂ ends, before relaxing and in one cell of its face, in Si, Si at 0.3 Å, Zr₂ at 1.2 Å, Si at 2.0 Å"], "other_endings": ["in the same DFT with SrGa₄ ending in Ga, Ga at 0.5 Å, Ga at 1.5 Å, Ga at 2.0 Å, which ranks 0.11 J/m² behind: contact potential +0.37 eV and work of separation 1.63 J/m², with a bare work function of 4.52 eV for SrGa₄ and Si–Ga nearest across (its joined cell's furthest atom, of Ga, moved 1.07 Å; less sure, for the start of a reaction or of mixing)", "in the same DFT with SrGa₄ ending in Sr, Ga at 1.0 Å, Ga at 1.6 Å, Ga at 2.5 Å, which ranks 0.47 J/m² behind: contact potential +2.55 eV and work of separation 1.27 J/m², with a bare work function of 2.33 eV for SrGa₄ and Si–Ga nearest across (its joined cell's furthest atom, of Ga, moved 1.27 Å; less sure, for a rearranged joined cell)"], "bonding": "shortest distance across 2.35 Å (Si–Ga, the film's atom first); contacts within 1.17 times their covalent radii and 0.7 Å of both atoms' shortest: Si–Ga 9.9 per nm² at 2.35–2.64 Å, Zr–Ga 9.2 per nm² at 2.79–3.22 Å, Si–Sr 1.3 per nm² at 2.97–2.98 Å", "structure": {"cell_A": [[-4.405, 11.518, 0.0], [-11.013, -5.759, 0.0], [0.0, 0.0, 38.4]], "symbols": "Ga Ga Sr Ga Ga Ga Ga Sr Ga Ga Ga Ga Sr Ga Ga Ga Ga Sr Ga Ga Ga Ga Sr Ga Ga Ga Ga Sr Ga Ga Ga Ga Sr Ga Ga Ga Ga Sr Ga Ga Ga Ga Sr Ga Ga Ga Ga Sr Ga Ga Ga Ga Sr Ga Ga Ga Ga Sr Ga Ga Ga Ga Sr Ga Ga Ga Ga Sr Ga Ga Ga Ga Sr Ga Ga Ga Ga Sr Ga Ga Ga Ga Sr Ga Ga Ga Ga Sr Ga Ga Si Si Zr Zr Si Si Si Si Zr Zr Si Si Si Si Zr Zr Si Si Si Si Zr Zr Si Si Si Si Zr Zr Si Si Si Si Zr Zr Si Si Si Si Zr Zr Si Si Si Si Zr Zr Si Si Si Si Zr Zr Si Si Si Si Zr Zr Si Si Si Si Zr Zr Si Si Si Si Zr Zr Si Si Si Si Zr Zr Si Si Si Si Zr Zr Si Si Si Si Zr Zr Si Si Si Si Zr Zr Si Si Si Si Zr Zr Si Si Si Si Zr Zr Si Si Si Si Zr Zr Si Si Si Si Zr Zr Si Si", "substrate_atoms": 90, "positions_from_the_learned_potential_A": [[-6.6, 5.79, 7.0], [-2.19, -1.09, 7.23], [-8.8, 8.07, 8.3], [-4.41, -0.07, 9.57], [-6.61, 10.1, 9.92], [-6.6, 7.83, 10.99], [-8.81, 6.48, 11.48], [-4.41, -1.68, 12.53], [-6.61, 7.43, 13.58], [-8.8, 6.06, 14.02], [-6.67, 9.63, 15.06], [-8.83, 8.21, 15.59], [-10.95, 5.81, 16.32], [-6.63, 9.24, 17.55], [-8.81, 7.71, 18.17], [-4.4, 0.03, 7.0], [-4.39, 4.67, 7.23], [-6.6, 2.31, 8.3], [-6.61, 5.69, 9.57], [-4.41, 4.35, 9.92], [-4.4, 2.07, 10.99], [-6.61, 0.73, 11.48], [-6.61, 4.07, 12.53], [-4.41, 1.68, 13.61], [-6.58, 0.3, 14.09], [-4.29, 3.92, 15.18], [-6.39, 2.49, 15.49], [-8.78, 0.72, 16.53], [-4.24, 3.94, 17.8], [-5.97, 2.07, 17.99], [-13.21, 0.03, 7.0], [-13.2, 4.67, 7.23], [-4.4, 8.07, 8.3], [-4.41, 11.44, 9.57], [-13.22, 4.35, 9.92], [-13.21, 2.07, 10.99], [-4.4, 6.48, 11.48], [-4.41, 9.83, 12.53], [-13.21, 1.69, 13.57], [-4.37, 6.11, 14.01], [-13.36, 3.89, 15.21], [-4.51, 8.24, 15.48], [-6.74, 5.59, 16.47], [-13.38, 4.03, 17.84], [-4.51, 7.64, 17.9], [-11.0, -5.73, 7.0], [-11.0, -1.09, 7.23], [-2.19, 2.31, 8.3], [-2.21, 5.69, 9.57], [-11.02, -1.41, 9.92], [-11.01, -3.69, 10.99], [-2.2, 0.73, 11.48], [-2.2, 4.07, 12.53], [-11.03, -4.06, 13.57], [-2.23, 0.39, 14.06], [-10.96, -1.91, 15.11], [-2.16, 2.55, 15.63], [-4.3, -0.1, 16.81], [-10.59, -1.88, 17.61], [-1.96, 2.51, 18.2], [-8.8, 0.03, 7.0], [-8.8, 4.67, 7.23], [-11.0, 2.31, 8.3], [-11.02, 5.69, 9.57], [-8.82, 4.35, 9.92], [-8.8, 2.07, 10.99], [-11.01, 0.73, 11.48], [-11.01, 4.07, 12.53], [-8.78, 1.63, 13.49], [-10.98, 0.33, 14.0], [-8.81, 3.71, 15.14], [-11.19, 2.54, 15.34], [-13.1, 0.11, 16.66], [-9.31, 3.92, 17.85], [-11.24, 2.41, 17.81], [-11.0, 5.79, 7.0], [-6.6, -1.09, 7.23], [-8.8, -3.45, 8.3], [-8.82, -0.07, 9.57], [-6.61, -1.41, 9.92], [-11.01, 7.83, 10.99], [-13.21, 6.48, 11.48], [-8.81, -1.68, 12.53], [-11.01, 7.45, 13.56], [-13.26, 6.14, 14.03], [-6.62, -1.9, 15.34], [-8.77, -3.25, 15.64], [-0.08, 0.19, 16.58], [-7.14, -1.64, 17.96], [-8.36, -4.12, 18.06], [-10.14, 5.87, 31.4], [-9.32, -4.31, 30.92], [-7.83, 6.98, 30.33], [-6.74, -3.3, 30.16], [-9.31, -2.34, 29.46], [-9.96, 5.81, 29.07], [-12.03, 6.57, 28.16], [-6.83, 6.61, 27.73], [-9.36, 7.56, 27.06], [-8.33, -2.71, 26.8], [-8.24, 5.16, 26.13], [-11.44, 6.36, 25.79], [-9.09, -4.39, 24.83], [-8.33, 7.17, 24.49], [-10.89, 8.12, 23.81], [-7.19, 4.78, 23.55], [-9.73, 5.73, 22.87], [-12.96, 6.92, 22.5], [-6.63, 6.56, 21.58], [-9.88, 7.74, 21.23], [-8.05, -2.81, 20.58], [-8.68, 5.44, 20.21], [-11.19, 6.3, 19.66], [-10.46, -3.89, 19.21], [-4.41, -2.19, 31.4], [-8.0, -0.86, 30.92], [-2.1, -1.08, 30.33], [-5.42, 0.15, 30.16], [-7.99, 1.11, 29.46], [-8.64, 9.26, 29.07], [-6.3, -1.49, 28.16], [-5.51, 10.07, 27.73], [-3.64, -0.51, 27.06], [-7.01, 0.75, 26.8], [-6.92, 8.61, 26.13], [-5.71, -1.7, 25.79], [-7.77, -0.94, 24.83], [-2.6, -0.89, 24.49], [-5.15, 0.06, 23.8], [-5.86, 8.23, 23.55], [-8.41, 9.18, 22.89], [-7.21, -1.13, 22.49], [-5.27, 9.96, 21.52], [-4.13, -0.33, 21.18], [-6.73, 0.62, 20.46], [-7.38, 8.81, 20.33], [-5.5, -1.83, 19.75], [-9.05, -0.54, 19.23], [-11.46, 2.42, 31.4], [-4.04, 9.51, 30.92], [-9.15, 3.53, 30.33], [-12.46, 4.76, 30.16], [-15.04, 5.72, 29.46], [-11.28, 2.35, 29.07], [-13.35, 3.12, 28.16], [-8.15, 3.15, 27.73], [-10.69, 4.1, 27.06], [-14.06, 5.36, 26.8], [-9.56, 1.7, 26.13], [-12.76, 2.9, 25.79], [-3.81, 9.43, 24.83], [-9.65, 3.72, 24.49], [-12.19, 4.68, 23.8], [-8.52, 1.32, 23.54], [-11.06, 2.26, 22.88], [-14.24, 3.5, 22.5], [-8.02, 3.13, 21.59], [-11.14, 4.32, 21.19], [-13.73, 5.29, 20.47], [-10.02, 1.86, 20.3], [-12.56, 2.81, 19.84], [-4.84, 9.85, 19.16], [-3.09, 1.27, 31.4], [-6.68, 2.6, 30.92], [-11.79, -3.38, 30.33], [-4.09, 3.61, 30.16], [-6.67, 4.57, 29.46], [-2.91, 1.2, 29.07], [-4.98, 1.97, 28.16], [-10.79, -3.76, 27.73], [-2.32, 2.95, 27.06], [-5.69, 4.21, 26.8], [-1.19, 0.55, 26.13], [-4.39, 1.75, 25.79], [-6.45, 2.52, 24.83], [-1.28, 2.57, 24.49], [-3.85, 3.5, 23.81], [-0.15, 0.16, 23.53], [-2.69, 1.11, 22.88], [-5.93, 2.3, 22.47], [-10.63, -3.82, 21.56], [-2.82, 3.14, 21.24], [-5.41, 4.09, 20.52], [-1.69, 0.68, 20.3], [-4.16, 1.69, 19.68], [-7.7, 2.98, 19.29], [-12.78, -1.04, 31.4], [-5.36, 6.05, 30.92], [-10.47, 0.07, 30.33], [-2.77, 7.06, 30.16], [-5.35, 8.03, 29.46], [-12.6, -1.1, 29.07], [-3.66, 5.42, 28.16], [-9.47, -0.3, 27.73], [-12.01, 0.65, 27.06], [-4.36, 7.66, 26.8], [-10.88, -1.75, 26.13], [-3.07, 5.21, 25.79], [-5.13, 5.97, 24.83], [-10.97, 0.26, 24.49], [-13.52, 1.22, 23.81], [-9.84, -2.14, 23.55], [-12.39, -1.2, 22.91], [-4.58, 5.75, 22.52], [-9.29, -0.39, 21.57], [-12.47, 0.8, 21.25], [-4.02, 7.53, 20.6], [-11.42, -1.56, 20.32], [-2.94, 5.08, 19.7], [-6.24, 6.45, 19.27]], "relaxed_positions_A": [[-6.6, 5.79, 7.0], [-2.19, -1.09, 7.23], [-8.8, 8.07, 8.3], [-4.41, -0.07, 9.57], [-6.61, 10.1, 9.92], [-6.6, 7.83, 10.99], [-8.81, 6.48, 11.48], [-4.41, -1.68, 12.53], [-6.57, 7.4, 13.61], [-8.78, 6.07, 14.02], [-6.66, 9.6, 15.06], [-8.81, 8.22, 15.59], [-10.89, 5.9, 16.33], [-6.6, 9.18, 17.56], [-8.69, 7.67, 18.19], [-4.4, 0.03, 7.0], [-4.39, 4.67, 7.23], [-6.6, 2.31, 8.3], [-6.61, 5.69, 9.57], [-4.41, 4.35, 9.92], [-4.4, 2.07, 10.99], [-6.61, 0.73, 11.48], [-6.61, 4.07, 12.53], [-4.42, 1.67, 13.61], [-6.58, 0.27, 14.07], [-4.29, 3.85, 15.15], [-6.44, 2.46, 15.48], [-8.79, 0.66, 16.57], [-4.18, 3.93, 17.84], [-5.96, 2.11, 18.01], [-13.21, 0.03, 7.0], [-13.2, 4.67, 7.23], [-4.4, 8.07, 8.3], [-4.41, 11.44, 9.57], [-13.22, 4.35, 9.92], [-13.21, 2.07, 10.99], [-4.4, 6.48, 11.48], [-4.41, 9.83, 12.53], [-13.2, 1.69, 13.6], [-4.35, 6.07, 14.02], [-13.34, 3.88, 15.21], [-4.46, 8.21, 15.54], [-6.7, 5.49, 16.52], [-13.18, 4.25, 17.85], [-4.49, 7.54, 17.95], [-11.0, -5.73, 7.0], [-11.0, -1.09, 7.23], [-2.19, 2.31, 8.3], [-2.21, 5.69, 9.57], [-11.02, -1.41, 9.92], [-11.01, -3.69, 10.99], [-2.2, 0.73, 11.48], [-2.2, 4.07, 12.53], [-11.02, -4.08, 13.58], [-2.24, 0.38, 14.07], [-10.96, -1.92, 15.1], [-2.14, 2.53, 15.63], [-4.35, -0.15, 16.82], [-10.63, -1.92, 17.62], [-1.99, 2.4, 18.19], [-8.8, 0.03, 7.0], [-8.8, 4.67, 7.23], [-11.0, 2.31, 8.3], [-11.02, 5.69, 9.57], [-8.82, 4.35, 9.92], [-8.8, 2.07, 10.99], [-11.01, 0.73, 11.48], [-11.01, 4.07, 12.53], [-8.76, 1.63, 13.51], [-10.98, 0.33, 14.0], [-8.84, 3.7, 15.11], [-11.18, 2.54, 15.37], [-13.1, 0.06, 16.63], [-9.38, 3.91, 17.9], [-11.28, 2.37, 17.85], [-11.0, 5.79, 7.0], [-6.6, -1.09, 7.23], [-8.8, -3.45, 8.3], [-8.82, -0.07, 9.57], [-6.61, -1.41, 9.92], [-11.01, 7.83, 10.99], [-13.21, 6.48, 11.48], [-8.81, -1.68, 12.53], [-11.02, 7.45, 13.56], [-13.25, 6.1, 14.01], [-6.65, -1.95, 15.31], [-8.8, -3.3, 15.63], [-0.08, 0.12, 16.58], [-7.19, -1.79, 17.97], [-8.45, -4.26, 18.1], [-10.17, 5.87, 31.47], [-9.36, -4.32, 31.0], [-7.86, 6.98, 30.4], [-6.77, -3.3, 30.24], [-9.34, -2.34, 29.54], [-9.99, 5.81, 29.15], [-12.06, 6.57, 28.24], [-6.86, 6.61, 27.81], [-9.4, 7.55, 27.14], [-8.36, -2.71, 26.88], [-8.27, 5.15, 26.21], [-11.47, 6.36, 25.87], [-9.12, -4.4, 24.91], [-8.36, 7.17, 24.57], [-10.92, 8.13, 23.88], [-7.23, 4.78, 23.61], [-9.77, 5.72, 22.92], [-13.01, 6.92, 22.57], [-6.65, 6.55, 21.63], [-9.91, 7.76, 21.27], [-8.08, -2.84, 20.64], [-8.72, 5.43, 20.29], [-11.23, 6.28, 19.72], [-10.53, -3.92, 19.22], [-4.44, -2.19, 31.47], [-8.03, -0.86, 31.0], [-2.13, -1.08, 30.4], [-5.45, 0.15, 30.24], [-8.02, 1.11, 29.54], [-8.67, 9.26, 29.15], [-6.33, -1.49, 28.24], [-5.54, 10.06, 27.81], [-3.67, -0.51, 27.14], [-7.04, 0.75, 26.88], [-6.95, 8.61, 26.21], [-5.74, -1.7, 25.87], [-7.8, -0.94, 24.91], [-2.63, -0.89, 24.57], [-5.2, 0.06, 23.87], [-5.91, 8.23, 23.62], [-8.46, 9.18, 22.96], [-7.25, -1.14, 22.56], [-5.29, 9.96, 21.59], [-4.18, -0.32, 21.22], [-6.76, 0.63, 20.54], [-7.41, 8.82, 20.41], [-5.54, -1.82, 19.77], [-9.06, -0.58, 19.25], [-11.49, 2.42, 31.47], [-4.07, 9.51, 31.0], [-9.18, 3.53, 30.4], [-12.5, 4.76, 30.24], [-15.07, 5.72, 29.54], [-11.31, 2.35, 29.15], [-13.38, 3.12, 28.24], [-8.18, 3.15, 27.81], [-10.72, 4.1, 27.14], [-14.09, 5.36, 26.88], [-9.59, 1.7, 26.21], [-12.79, 2.9, 25.87], [-3.84, 9.43, 24.91], [-9.68, 3.72, 24.57], [-12.22, 4.68, 23.87], [-8.55, 1.31, 23.6], [-11.1, 2.26, 22.93], [-14.28, 3.49, 22.59], [-8.01, 3.11, 21.62], [-11.2, 4.3, 21.21], [-13.79, 5.28, 20.55], [-10.05, 1.86, 20.35], [-12.65, 2.8, 19.83], [-4.85, 9.79, 19.21], [-3.12, 1.26, 31.47], [-6.71, 2.6, 31.0], [-11.82, -3.38, 30.4], [-4.13, 3.61, 30.24], [-6.7, 4.57, 29.54], [-2.94, 1.2, 29.15], [-5.01, 1.96, 28.24], [-10.83, -3.76, 27.81], [-2.35, 2.95, 27.14], [-5.72, 4.2, 26.88], [-1.22, 0.55, 26.21], [-4.42, 1.75, 25.87], [-6.48, 2.52, 24.91], [-1.31, 2.56, 24.57], [-3.88, 3.5, 23.89], [-0.18, 0.16, 23.6], [-2.73, 1.11, 22.94], [-5.95, 2.31, 22.55], [-10.66, -3.82, 21.6], [-2.87, 3.15, 21.25], [-5.45, 4.09, 20.58], [-1.71, 0.68, 20.38], [-4.19, 1.67, 19.71], [-7.71, 2.98, 19.31], [-12.81, -1.04, 31.47], [-5.39, 6.05, 31.0], [-10.5, 0.07, 30.4], [-2.8, 7.06, 30.24], [-5.38, 8.02, 29.54], [-12.64, -1.11, 29.15], [-3.69, 5.42, 28.24], [-9.5, -0.3, 27.81], [-12.04, 0.64, 27.14], [-4.4, 7.66, 26.88], [-10.91, -1.76, 26.21], [-3.1, 5.21, 25.87], [-5.16, 5.97, 24.91], [-11.0, 0.26, 24.57], [-13.56, 1.21, 23.89], [-9.88, -2.14, 23.61], [-12.43, -1.19, 22.96], [-4.62, 5.74, 22.59], [-9.29, -0.4, 21.6], [-12.52, 0.81, 21.29], [-4.08, 7.53, 20.71], [-11.44, -1.57, 20.37], [-2.95, 5.16, 19.73], [-6.26, 6.44, 19.31]], "largest_force_eV_per_A": 0.046}, "run_times": ["structure search with the learned potential PET-MAD and D3 (210 atoms): 460 s on 16 vCPUs (AMD EPYC).", "r²SCAN+rVV10 relaxation of a slab in our DFT code, 7 runs (90 to 210 atoms): 106 to 1,279 s each on 16 vCPUs (AMD EPYC, Intel Xeon).", "r²SCAN+rVV10 single point of a slab in our DFT code, 3 runs (210 atoms): 439 to 526 s each on 60 vCPUs (Intel Xeon).", "r²SCAN+rVV10 single point of a slab in our DFT code, 4 runs (90 to 120 atoms): 89 to 289 s each on 16 vCPUs (Intel Xeon)."]}